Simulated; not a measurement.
{"formula": "Sc2PdZn", "space_group": "P4/mmm", "property": "relaxed structure and formation energy", "method": {"name": "r²SCAN", "program": "dft", "known_error": "On alloys and other crystals with few anions or none in our tests, it missed measured formation enthalpies by 0.05 eV per atom and volumes by 1.5% on average. Its competing phases and elements may have used any of our builds. Put on one zero, their energies agreed within 0.13 meV per atom in nine of ten, but about one magnetic run in fifty ended in another state."}, "notes": ["A learned potential took the relaxation's first steps, and DFT finished it. No distortion of lower symmetry was looked for, except any that an order of spins or orbitals brings, so the crystal may be unstable against one.", "The hull is built from a list of measured and predicted phases of these elements, in the same method. Most of those were relaxed by a learned potential and then loosely by DFT, which in a few left the potential's cell as it was.", "In our tests the cohesive energies of 22 transition metals missed by 0.4 eV per atom on average, and a compound carries its elements' errors in proportion.", "The states at the Fermi level are averaged over about 0.1 eV.", "The formation energy is relative to hcp Sc (ferromagnetic in r²SCAN, unlike the real metal; the moments lower that metal by about 40 meV per Sc atom), fcc Pd (ferromagnetic in r²SCAN, unlike the real metal; the moments lower that metal by about 10 meV per Pd atom) and hcp Zn."], "caution": "Some of these results are doubtful; see the notes after them.", "values": {"formation_energy_eV_per_atom": -0.663, "energy_above_hull_meV_per_atom": 0, "cohesive_energy_eV_per_atom": 4.07, "band_gap_eV": 0.0, "states_at_fermi_level_per_eV_per_atom": 0.61, "unenhanced_sommerfeld_coefficient_mJ_per_K2_per_mol_of_atoms": 1.44, "density_g_per_cm3": 5.98, "volume_Å3_per_atom": 18.15, "magnetic_order": "none", "dimensions_of_bonding": 3, "is_polar": false, "nearest_neighbours_Å": {"Sc–Pd": 2.85, "Sc–Zn": 2.88}, "neighbours": {"Sc": "4 Pd at 2.85 Å, 4 Zn at 2.88 Å and 6 Sc (1 at 3.24, 4 at 3.32 and 1 at 3.35 Å)", "Pd": "8 Sc at 2.85 Å, 2 Zn at 3.30 Å and 4 Pd at 3.32 Å", "Zn": "8 Sc at 2.88 Å, 2 Pd at 3.30 Å and 4 Zn at 3.32 Å"}, "lowest_mixture_of_other_formulas": [{"formula": "Sc3Pd2Zn", "space_group": "P4/mmm", "share_of_atoms": 0.667, "formation_energy_eV_per_atom": -0.746, "structure_is_from": "OQMD"}, {"formula": "Sc6PdZn5", "space_group": "Cmmm", "share_of_atoms": 0.333, "formation_energy_eV_per_atom": -0.493, "structure_is_from": "Alexandria"}], "energy_above_that_mixture_meV_per_atom": -1}, "structure": {"cell": {"a": 3.318, "c": 6.595}, "sites": [["Sc", "2g", 0, 0, 0.246], ["Pd", "1c", 0.5, 0.5, 0], ["Zn", "1d", 0.5, 0.5, 0.5]], "relaxed_in": "r²SCAN", "before_relaxation": {"source": "a calculated one from the Open Quantum Materials Database", "space_group": "P4/mmm", "cell": {"a": 3.342, "c": 6.602}, "sites": [["Sc", "2g", 0, 0, 0.2459], ["Pd", "1c", 0.5, 0.5, 0], ["Zn", "1d", 0.5, 0.5, 0.5]]}}, "notes_on_the_results": {"notes": ["Learned potentials relaxed some other structures of this formula and put them higher, and DFT didn't calculate them, so one may still be lower. The nearest is in space group Fm-3m, and is estimated to lie about 20 meV per atom higher.", "The relaxed crystal is itself among the listed phases, one from OQMD.", "No lower state came from starting with parallel or opposed spins."]}, "run_times": {"relaxation_and_ground_state": ["The learned potential PET-MAD, first guess at the structure, which DFT may not use (4 atoms): 19 s on 4 vCPUs (AMD EPYC).", "r²SCAN single point, 12 runs: from 5 s (4 atoms, 432 k-points, light settings) to 15 s (8 atoms, 256 k-points, spin-polarised, light settings) on 4 vCPUs (AMD EPYC), summing to 1.9 min.", "r²SCAN relaxation (4 atoms, 512 k-points, 4 steps): 10 s on 4 vCPUs (AMD EPYC).", "r²SCAN relaxation (4 atoms, 2,744 k-points, 4 steps): 14 s on 16 vCPUs (AMD EPYC).", "r²SCAN single point with band energies (4 atoms, 576 k-points, bands at 269 k-points): 11 s on 4 vCPUs (AMD EPYC).", "Together these used 14 vCPU-minutes."]}}